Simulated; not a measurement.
{"material": "HfNi₂Si₂ on 3C-SiC(110)", "family": "contacts to silicon carbide", "design": {"semiconductor": "3C-SiC", "face": "(110)", "contact": "HfNi2Si2"}, "name": "HfNi₂Si₂ on 3C-SiC(110)", "semiconductor": "3C-SiC", "semiconductor_face": "(110)", "contact": "HfNi2Si2", "contact_structure": "relaxed from COD 1539240", "contact_space_group": "I4/mmm", "spin": "none, so any magnetic order is left out", "terminating_element": null, "segregated_element": null, "method": "Periodic cells of alternating semiconductor and contact, each with two interfaces and its own orientation of the contact, which takes the strain. The learned potential PET-MAD chose each cell's endings and arrangement. Our DFT code then relaxed all but the semiconductor's middle in r²SCAN (PAW, 480 eV). A barrier joins r²SCAN's Fermi level to the bulk's HSE06 band edges through the electrostatic potential in that middle, with spin–orbit coupling in the valence edge. It and the interface energy are means of the cell's two interfaces. The interface energy is against the bulk semiconductor and the strained contact, whose strain energy is the learned potential's, at the chemical potentials given, which are in the middle of any range that is left free, and against the pure element for any added atoms. That with no reservoir has each cell at the potentials that favour it least, of those that the two crystals allow. A relaxation has settled once its forces are under 0.12 eV/Å and the next step promises under 0.03 eV, or once they are under 0.35 eV/Å and two steps have gained under 0.03 eV.", "check_against_measurements": {"summary": "This method failed its comparison with measurements on such contacts. Against 8 published barriers of cleanly laid or reacted contacts on bare 6H-SiC, it was 0.39 eV off (root mean square), and 0.18 eV too high on average. Seven more, on oxygen-covered 3C-SiC, were 0.71 eV too low. Over all 15, the difference between two contacts was 0.51 eV off, which is worse than the 0.41 eV of predicting none, and had the right sign in only 12 of 23 pairs that differ by 0.2 eV or more. Most compounds, and interface energies, are unchecked. The calculated gaps are 0.11 to 0.14 eV under the measured ones in Hara's thesis (Kyoto University). So these values are this method's, and aren't known to be a real contact's.", "properties": {}}, "notes": ["every interface is clean and at 0 K; the search lets the outer 3 to 4 Å of each crystal mix, which for a reactive metal can take up most or all of the contact, as that may be only 11 Å thick", "the search is short and can miss the lowest arrangement, and the barriers have no image lowering or band bending", "the k-mesh is shifted to leave out the zone's centre, so states at a band's very edge aren't sampled; a negative barrier means that the Fermi level lies in the band, and its size is rough", "VASP supplied the band edges' small steps from the k-mesh to the true extrema, and the spin–orbit shift"], "electron_barrier_eV": 0.52, "hole_barrier_eV": 1.7, "hse06_band_gap_eV": 2.22, "interface_energy_J_per_m2": 2.6, "interface_energy_with_no_reservoir_J_per_m2": 3.13, "values_are": "means over the cells", "cells_without_a_result": 0, "barrier_standard_error_eV": 0.16, "barrier_standard_error_is": "from the 0.27 eV by which such a contact's cells usually scatter", "chemical_potentials_against_the_elements_eV": {"Si": -0.36, "C": -0.36, "Hf": -1.58, "Ni": -0.79}, "cells": [{"contact_face": "(103)", "contact_strains_percent": [3.9, -5.9], "area_angstrom2": 53.6, "formula": "C52Hf10Ni18Si72", "electron_barrier_eV": 0.31, "hole_barrier_eV": 1.92, "interface_energy_J_per_m2": 2.36, "rough_electron_barriers_at_the_semiconductors_upper_and_lower_faces_from_the_field_in_its_middle_eV": [0.2, 0.41], "k_mesh": [4, 4, 1], "largest_force_eV_per_angstrom": 0.035, "relaxation_settled": true, "thickest_mixed_layer_angstrom": 0.0, "contact_atoms": 48, "contact_atoms_over_3.6_angstrom_from_the_semiconductors": 30, "structure_from_the_learned_potential": {"lattice_angstrom": [[6.157, 4.354, 0.0], [-6.157, 4.354, 0.0], [-1.038, 1.416, 32.418]], "species": ["Hf", "Hf", "Si", "Si", "Ni", "Ni", "Ni", "Ni", "Hf", "Si", "Ni", "Hf", "Si", "Si", "Si", "C", "Si", "C", "Si", "Si", "C", "Si", "C", "Si", "C", "Si", "C", "C", "Si", "Si", "C", "C", "C", "C", "Si", "C", "Si", "Si", "Si", "Si", "C", "Si", "C", "Si", "C", "Si", "C", "Si", "C", "Si", "C", "Si", "C", "Si", "C", "Si", "C", "Si", "C", "Si", "C", "Si", "C", "Si", "C", "Si", "C", "Si", "C", "Si", "C", "Si", "C", "Si", "C", "Si", "C", "Si", "C", "Si", "C", "Si", "C", "Si", "C", "Si", "C", "Si", "C", "Si", "C", "Si", "C", "Si", "C", "Si", "C", "Si", "C", "Si", "C", "Si", "C", "Si", "C", "Si", "C", "Si", "C", "C", "Si", "C", "C", "Si", "Si", "C", "Si", "Si", "C", "Si", "Si", "Si", "Ni", "Hf", "Hf", "Si", "Ni", "Ni", "Ni", "Ni", "Si", "Si", "Hf", "Hf", "Si", "Si", "Ni", "Ni", "Ni", "Ni", "Si", "Si", "Hf", "Hf", "Si", "Si", "Ni", "Ni", "Ni", "Ni", "Si", "Si"], "cartesian_positions_angstrom": [[0.256, 4.093, -14.82], [3.291, 6.271, -14.502], [-2.678, 4.66, -14.111], [0.47, 6.688, -14.105], [5.108, 4.094, -13.9], [1.974, 1.961, -13.772], [-0.398, 1.977, -12.988], [2.806, 3.94, -12.374], [-4.803, 4.11, -12.301], [-2.033, 3.387, -12.226], [0.148, 4.076, -12.174], [-1.44, 6.297, -12.105], [1.506, 5.82, -11.824], [4.675, 4.973, -11.784], [1.41, 2.362, -11.558], [-4.624, 5.421, -10.1], [-2.988, 4.402, -10.017], [-1.537, 5.531, -9.977], [3.023, 4.332, -9.973], [0.003, 4.467, -9.975], [4.594, 5.341, -9.929], [-0.02, 8.647, -9.93], [1.581, 5.467, -9.904], [-1.542, 2.18, -8.512], [-0.004, 3.255, -8.51], [1.519, 2.152, -8.494], [-3.062, 3.289, -8.497], [3.052, 3.218, -8.468], [-1.543, 6.533, -8.451], [1.57, 6.556, -8.441], [0.015, 7.593, -8.419], [-1.547, 1.092, -6.949], [1.535, 1.083, -6.945], [1.545, 5.442, -6.923], [0.004, 4.35, -6.936], [-1.532, 5.443, -6.919], [3.071, 4.348, -6.93], [-3.068, 4.364, -6.931], [-0.006, 0.006, -6.909], [1.539, 6.529, -5.383], [0.0, 3.262, -5.398], [-1.536, 6.53, -5.381], [-3.081, 3.267, -5.398], [-1.543, 2.175, -5.395], [3.081, 3.262, -5.392], [1.54, 2.177, -5.392], [0.0, 7.619, -5.382], [-3.079, 4.354, -3.848], [1.539, 5.442, -3.848], [0.0, 0.0, -3.848], [-1.539, 5.442, -3.848], [0.0, 4.354, -3.848], [-1.539, 1.088, -3.848], [3.079, 4.354, -3.848], [1.539, 1.088, -3.848], [-1.539, 6.531, -2.309], [-3.079, 3.265, -2.309], [1.539, 2.177, -2.309], [0.0, 7.619, -2.309], [1.539, 6.531, -2.309], [0.0, 3.265, -2.309], [-1.539, 2.177, -2.309], [3.079, 3.265, -2.309], [-6.157, 4.354, -0.77], [-1.539, 5.442, -0.77], [3.079, 4.354, -0.77], [1.539, 1.088, -0.77], [-3.079, 4.354, -0.77], [1.539, 5.442, -0.77], [0.0, 4.354, -0.77], [-1.539, 1.088, -0.77], [1.539, 2.177, 0.77], [0.0, 7.619, 0.77], [-1.539, 2.177, 0.77], [3.079, 3.265, 0.77], [-1.539, 6.531, 0.77], [-3.079, 3.265, 0.77], [1.539, 6.531, 0.77], [0.0, 3.265, 0.77], [3.079, 4.354, 2.309], [1.539, 1.088, 2.309], [0.0, 4.354, 2.309], [-1.539, 1.088, 2.309], [-6.157, 4.354, 2.309], [-1.539, 5.442, 2.309], [-3.079, 4.354, 2.309], [1.539, 5.442, 2.309], [-1.539, 2.177, 3.848], [3.079, 3.265, 3.848], [1.539, 6.531, 3.848], [0.0, 3.265, 3.848], [1.539, 2.177, 3.848], [0.0, 7.619, 3.848], [-1.539, 6.531, 3.848], [-3.079, 3.265, 3.848], [0.002, 4.368, 5.365], [-1.543, 1.095, 5.402], [-3.084, 4.356, 5.384], [1.548, 5.441, 5.389], [3.09, 4.35, 5.395], [-4.622, 5.43, 5.371], [-0.01, -0.008, 5.393], [-1.542, 5.443, 5.414], [1.541, 2.189, 6.869], [0.005, 3.263, 6.87], [-1.547, 2.212, 6.93], [-3.111, 3.273, 6.943], [1.537, 6.513, 6.948], [3.103, 3.229, 6.952], [-0.0, 7.59, 6.947], [-1.526, 6.486, 6.996], [1.518, 1.203, 8.423], [-1.538, 1.111, 8.409], [0.094, 4.294, 8.417], [0.039, 0.016, 8.446], [1.553, 5.435, 8.44], [-3.167, 4.394, 8.456], [3.059, 4.352, 8.462], [-1.543, 5.293, 8.581], [1.309, 2.52, 9.917], [4.679, 5.129, 10.269], [-1.539, 6.151, 10.31], [-0.102, 7.746, 10.521], [-1.424, 3.448, 10.623], [1.646, 5.698, 10.642], [-4.164, 4.092, 10.76], [3.224, 3.502, 10.768], [0.399, 1.231, 11.42], [1.045, 3.49, 12.195], [4.173, 5.638, 12.373], [-0.437, 5.276, 12.385], [-3.423, 2.959, 12.641], [-3.293, 5.654, 12.918], [-0.199, 7.87, 13.22], [3.036, 3.938, 13.2], [-0.02, 1.892, 13.448], [1.593, 5.613, 13.555], [-1.438, 3.554, 13.488], [-0.73, 5.624, 14.689], [-3.843, 3.442, 14.773], [-2.266, 7.213, 15.088], [-5.271, 5.09, 15.175], [4.065, 5.554, 15.395], [1.085, 3.439, 15.446], [1.243, 6.119, 15.737], [-1.862, 3.937, 15.649], [-0.27, 7.75, 16.062], [-3.318, 5.561, 16.149], [3.565, 3.37, 17.273], [0.48, 1.152, 17.317], [2.062, 5.008, 17.619], [-0.961, 2.787, 17.398]]}, "structure_relaxed_in_r2scan": {"lattice_angstrom": [[6.157, 4.354, 0.0], [-6.157, 4.354, 0.0], [-0.932, 1.452, 32.405]], "species": ["Hf", "Hf", "Si", "Si", "Ni", "Ni", "Ni", "Ni", "Hf", "Si", "Ni", "Hf", "Si", "Si", "Si", "C", "Si", "C", "Si", "Si", "C", "Si", "C", "Si", "C", "Si", "C", "C", "Si", "Si", "C", "C", "C", "C", "Si", "C", "Si", "Si", "Si", "Si", "C", "Si", "C", "Si", "C", "Si", "C", "Si", "C", "Si", "C", "Si", "C", "Si", "C", "Si", "C", "Si", "C", "Si", "C", "Si", "C", "Si", "C", "Si", "C", "Si", "C", "Si", "C", "Si", "C", "Si", "C", "Si", "C", "Si", "C", "Si", "C", "Si", "C", "Si", "C", "Si", "C", "Si", "C", "Si", "C", "Si", "C", "Si", "C", "Si", "C", "Si", "C", "Si", "C", "Si", "C", "Si", "C", "Si", "C", "Si", "C", "C", "Si", "C", "C", "Si", "Si", "C", "Si", "Si", "C", "Si", "Si", "Si", "Ni", "Hf", "Hf", "Si", "Ni", "Ni", "Ni", "Ni", "Si", "Si", "Hf", "Hf", "Si", "Si", "Ni", "Ni", "Ni", "Ni", "Si", "Si", "Hf", "Hf", "Si", "Si", "Ni", "Ni", "Ni", "Ni", "Si", "Si"], "cartesian_positions_angstrom": [[0.204, 4.114, -14.806], [3.269, 6.28, -14.467], [-2.716, 4.686, -14.107], [0.44, 6.724, -14.12], [5.07, 4.105, -13.878], [1.914, 1.982, -13.766], [-0.444, 1.997, -12.988], [2.799, 3.944, -12.377], [-4.802, 4.112, -12.291], [-2.05, 3.426, -12.234], [0.138, 4.057, -12.146], [-1.455, 6.298, -12.129], [1.488, 5.82, -11.829], [4.636, 4.994, -11.779], [1.419, 2.37, -11.546], [-4.618, 5.413, -10.11], [-2.973, 4.411, -10.009], [-1.522, 5.534, -9.969], [3.028, 4.331, -9.974], [0.021, 4.468, -9.979], [4.598, 5.335, -9.926], [-0.025, 8.638, -9.932], [1.591, 5.472, -9.909], [-1.539, 2.179, -8.507], [-0.002, 3.255, -8.503], [1.525, 2.155, -8.49], [-3.058, 3.294, -8.486], [3.055, 3.221, -8.46], [-1.538, 6.541, -8.445], [1.574, 6.558, -8.443], [0.022, 7.598, -8.41], [-1.544, 1.091, -6.944], [1.538, 1.082, -6.941], [1.547, 5.444, -6.92], [0.005, 4.352, -6.939], [-1.529, 5.445, -6.913], [3.073, 4.351, -6.933], [-3.064, 4.366, -6.932], [-0.002, 0.006, -6.91], [1.541, 6.53, -5.385], [0.002, 3.263, -5.395], [-1.534, 6.531, -5.382], [-3.078, 3.268, -5.394], [-1.541, 2.175, -5.397], [3.082, 3.263, -5.39], [1.542, 2.178, -5.394], [0.001, 7.621, -5.378], [-3.079, 4.354, -3.848], [1.539, 5.442, -3.848], [0.0, 0.0, -3.848], [-1.539, 5.442, -3.848], [0.0, 4.354, -3.848], [-1.539, 1.088, -3.848], [3.079, 4.354, -3.848], [1.539, 1.088, -3.848], [-1.539, 6.531, -2.309], [-3.079, 3.265, -2.309], [1.539, 2.177, -2.309], [0.0, 7.619, -2.309], [1.539, 6.531, -2.309], [0.0, 3.265, -2.309], [-1.539, 2.177, -2.309], [3.079, 3.265, -2.309], [-6.157, 4.354, -0.77], [-1.539, 5.442, -0.77], [3.079, 4.354, -0.77], [1.539, 1.088, -0.77], [-3.079, 4.354, -0.77], [1.539, 5.442, -0.77], [0.0, 4.354, -0.77], [-1.539, 1.088, -0.77], [1.539, 2.177, 0.77], [0.0, 7.619, 0.77], [-1.539, 2.177, 0.77], [3.079, 3.265, 0.77], [-1.539, 6.531, 0.77], [-3.079, 3.265, 0.77], [1.539, 6.531, 0.77], [0.0, 3.265, 0.77], [3.079, 4.354, 2.309], [1.539, 1.088, 2.309], [0.0, 4.354, 2.309], [-1.539, 1.088, 2.309], [-6.157, 4.354, 2.309], [-1.539, 5.442, 2.309], [-3.079, 4.354, 2.309], [1.539, 5.442, 2.309], [-1.539, 2.177, 3.848], [3.079, 3.265, 3.848], [1.539, 6.531, 3.848], [0.0, 3.265, 3.848], [1.539, 2.177, 3.848], [0.0, 7.619, 3.848], [-1.539, 6.531, 3.848], [-3.079, 3.265, 3.848], [-0.001, 4.365, 5.367], [-1.549, 1.098, 5.397], [-3.091, 4.356, 5.387], [1.542, 5.443, 5.389], [3.086, 4.352, 5.399], [-4.629, 5.43, 5.365], [-0.019, -0.006, 5.394], [-1.545, 5.439, 5.414], [1.53, 2.188, 6.864], [-0.007, 3.259, 6.863], [-1.56, 2.213, 6.928], [-3.119, 3.281, 6.943], [1.528, 6.521, 6.948], [3.092, 3.226, 6.949], [-0.014, 7.596, 6.943], [-1.535, 6.487, 6.992], [1.502, 1.202, 8.414], [-1.564, 1.098, 8.389], [0.096, 4.3, 8.408], [0.013, 0.017, 8.452], [1.539, 5.441, 8.427], [-3.184, 4.391, 8.465], [3.033, 4.357, 8.465], [-1.544, 5.279, 8.594], [1.326, 2.503, 9.897], [4.653, 5.152, 10.243], [-1.56, 6.153, 10.322], [-0.144, 7.769, 10.507], [-1.409, 3.463, 10.627], [1.658, 5.698, 10.656], [-4.192, 4.052, 10.795], [3.203, 3.513, 10.736], [0.408, 1.247, 11.401], [1.073, 3.473, 12.215], [4.221, 5.594, 12.354], [-0.401, 5.268, 12.391], [-3.378, 2.925, 12.634], [-3.273, 5.658, 12.84], [-0.081, 7.876, 13.206], [3.046, 3.948, 13.199], [-0.003, 1.891, 13.441], [1.607, 5.604, 13.556], [-1.411, 3.558, 13.48], [-0.703, 5.651, 14.677], [-3.802, 3.453, 14.764], [-2.215, 7.245, 15.065], [-5.192, 5.123, 15.166], [4.118, 5.59, 15.41], [1.128, 3.46, 15.451], [1.287, 6.137, 15.738], [-1.815, 3.951, 15.653], [-0.217, 7.789, 16.024], [-3.233, 5.596, 16.153], [3.653, 3.419, 17.263], [0.573, 1.202, 17.297], [2.138, 5.04, 17.618], [-0.887, 2.82, 17.399]]}}, {"contact_face": "(001)", "contact_strains_percent": [2.9, -6.0], "area_angstrom2": 67.0, "formula": "C70Hf20Ni34Si100", "electron_barrier_eV": 0.73, "hole_barrier_eV": 1.49, "interface_energy_J_per_m2": 2.75, "k_mesh": [6, 2, 1], "largest_force_eV_per_angstrom": 0.045, "relaxation_settled": true, "thickest_mixed_layer_angstrom": 0.0, "contact_atoms": 84, "contact_atoms_over_3.6_angstrom_from_the_semiconductors": 64, "structure_from_the_learned_potential": {"lattice_angstrom": [[3.079, 4.354, 0.0], [-9.236, 8.707, 0.0], [4.685, -1.913, 38.775]], "species": ["Ni", "Ni", "Ni", "Ni", "Ni", "Ni", "Ni", "Ni", "Ni", "Ni", "Si", "Si", "Si", "Si", "Si", "Hf", "Hf", "Hf", "Hf", "Hf", "Ni", "Ni", "C", "C", "Si", "Si", "C", "C", "Si", "C", "Si", "Si", "Si", "Si", "C", "C", "Si", "C", "Si", "Si", "C", "C", "C", "C", "Si", "C", "Si", "C", "Si", "C", "Si", "Si", "Si", "C", "Si", "C", "Si", "C", "Si", "C", "Si", "C", "Si", "C", "Si", "C", "Si", "C", "Si", "C", "Si", "C", "Si", "C", "Si", "C", "Si", "C", "Si", "C", "Si", "C", "Si", "C", "Si", "C", "Si", "C", "Si", "C", "Si", "C", "Si", "C", "Si", "C", "Si", "C", "Si", "C", "Si", "C", "Si", "C", "Si", "C", "Si", "C", "Si", "C", "Si", "C", "Si", "C", "Si", "C", "Si", "C", "Si", "C", "Si", "C", "Si", "C", "Si", "C", "Si", "C", "Si", "C", "Si", "C", "Si", "Si", "Si", "C", "Si", "C", "Si", "C", "C", "C", "C", "C", "C", "Si", "Si", "C", "Si", "C", "Si", "Si", "Si", "Si", "Si", "C", "C", "Si", "Si", "C", "C", "C", "Ni", "Ni", "Hf", "Hf", "Hf", "Hf", "Hf", "Si", "Si", "Si", "Si", "Si", "Ni", "Ni", "Ni", "Ni", "Ni", "Ni", "Ni", "Ni", "Ni", "Ni", "Si", "Si", "Si", "Si", "Si", "Hf", "Hf", "Hf", "Hf", "Hf", "Si", "Si", "Si", "Si", "Si", "Ni", "Ni", "Ni", "Ni", "Ni", "Ni", "Ni", "Ni", "Ni", "Ni", "Si", "Si", "Si", "Si", "Si", "Hf", "Hf", "Hf", "Hf", "Hf", "Si", "Si", "Si", "Si", "Si"], "cartesian_positions_angstrom": [[-8.526, 9.075, -14.605], [0.098, 3.922, -14.605], [-0.503, 7.444, -14.559], [-4.82, 9.894, -14.546], [-4.196, 6.531, -14.513], [-1.449, 1.721, -14.534], [-6.985, 11.261, -14.506], [-2.054, 5.236, -14.444], [-6.344, 7.771, -14.415], [-2.65, 8.695, -14.327], [0.372, 2.141, -13.282], [-5.148, 11.666, -13.238], [-0.18, 5.679, -13.2], [-3.858, 4.794, -13.058], [-4.479, 8.233, -12.983], [1.887, 4.327, -12.26], [-6.838, 9.531, -12.236], [-1.696, 3.487, -12.22], [-2.21, 6.883, -12.028], [-5.933, 6.136, -11.98], [-5.141, 11.398, -11.102], [0.277, 2.26, -11.078], [-1.606, 5.415, -10.194], [1.648, 5.441, -10.12], [-3.205, 4.398, -10.07], [0.012, 4.408, -10.071], [-4.687, 5.535, -10.045], [-4.607, 9.803, -10.014], [-3.066, 8.712, -9.972], [-7.632, 9.822, -9.947], [-6.133, 8.679, -9.883], [-9.117, 8.72, -9.868], [-1.564, 6.474, -8.58], [-1.529, 2.19, -8.558], [-3.111, 3.233, -8.544], [0.015, 3.295, -8.501], [-4.635, 6.517, -8.478], [-3.087, 7.587, -8.469], [-4.611, 10.874, -8.441], [1.566, 2.207, -8.449], [-6.156, 7.602, -8.387], [-6.138, 11.966, -8.378], [-1.552, 5.428, -6.983], [1.542, 5.468, -6.97], [-3.088, 4.325, -6.966], [-4.616, 5.425, -6.938], [0.001, 4.372, -6.944], [-4.61, 9.782, -6.91], [-3.074, 8.693, -6.924], [-7.692, 9.815, -6.909], [-6.158, 8.719, -6.885], [0.006, 0.029, -6.889], [-4.615, 10.885, -5.379], [-6.155, 7.612, -5.374], [-1.542, 6.517, -5.414], [-3.083, 3.26, -5.405], [-4.615, 6.52, -5.392], [-3.077, 7.607, -5.39], [-7.696, 10.899, -5.376], [-6.154, 11.979, -5.374], [-1.54, 2.184, -5.404], [-0.0, 3.278, -5.399], [-6.157, 8.708, -3.848], [-4.618, 9.796, -3.848], [-3.079, 4.354, -3.848], [-1.539, 5.442, -3.848], [-3.079, 8.708, -3.848], [-4.618, 5.442, -3.848], [-9.236, 8.708, -3.848], [-7.696, 9.796, -3.848], [0.0, 4.354, -3.848], [1.539, 5.442, -3.848], [-4.618, 10.884, -2.309], [-6.157, 7.619, -2.309], [-1.539, 6.531, -2.309], [-3.079, 3.265, -2.309], [-4.618, 6.531, -2.309], [-3.079, 7.619, -2.309], [-7.696, 10.884, -2.309], [-6.157, 11.973, -2.309], [-1.539, 2.177, -2.309], [0.0, 3.265, -2.309], [-6.157, 8.708, -0.77], [-4.618, 9.796, -0.77], [-3.079, 4.354, -0.77], [-1.539, 5.442, -0.77], [-3.079, 8.708, -0.77], [-4.618, 5.442, -0.77], [-9.236, 8.708, -0.77], [-7.696, 9.796, -0.77], [0.0, 4.354, -0.77], [1.539, 5.442, -0.77], [-4.618, 10.884, 0.77], [-6.157, 7.619, 0.77], [-1.539, 6.531, 0.77], [-3.079, 3.265, 0.77], [-4.618, 6.531, 0.77], [-3.079, 7.619, 0.77], [-7.696, 10.884, 0.77], [-6.157, 11.973, 0.77], [-1.539, 2.177, 0.77], [0.0, 3.265, 0.77], [-6.157, 8.708, 2.309], [-4.618, 9.796, 2.309], [-3.079, 4.354, 2.309], [-1.539, 5.442, 2.309], [-3.079, 8.708, 2.309], [-4.618, 5.442, 2.309], [-9.236, 8.708, 2.309], [-7.696, 9.796, 2.309], [0.0, 4.354, 2.309], [1.539, 5.442, 2.309], [-4.618, 10.884, 3.848], [-6.157, 7.619, 3.848], [-1.539, 6.531, 3.848], [-3.079, 3.265, 3.848], [-4.618, 6.531, 3.848], [-3.079, 7.619, 3.848], [-7.696, 10.884, 3.848], [-6.157, 11.973, 3.848], [-1.539, 2.177, 3.848], [0.0, 3.265, 3.848], [-6.154, 8.7, 5.394], [-4.616, 9.787, 5.385], [-3.08, 4.355, 5.403], [-1.54, 5.447, 5.394], [-3.084, 8.693, 5.406], [-4.624, 5.432, 5.399], [-9.233, 8.71, 5.38], [-7.694, 9.793, 5.379], [0.001, 4.364, 5.382], [1.542, 5.448, 5.38], [-1.533, 2.199, 6.903], [1.543, 2.19, 6.898], [-4.612, 10.876, 6.916], [-6.148, 11.966, 6.91], [-1.542, 6.534, 6.938], [0.005, 3.282, 6.92], [-4.631, 6.5, 6.952], [-6.155, 7.607, 6.94], [-3.093, 7.594, 6.962], [-3.08, 3.276, 6.966], [1.562, 5.435, 8.412], [-7.689, 9.79, 8.41], [-4.616, 9.768, 8.446], [-9.212, 8.702, 8.445], [0.022, 4.377, 8.462], [-1.538, 5.454, 8.492], [-6.167, 8.701, 8.488], [-4.658, 5.391, 8.517], [-3.111, 8.641, 8.545], [-3.081, 4.346, 8.55], [-1.444, 2.197, 9.913], [-7.631, 10.862, 9.926], [-4.578, 10.861, 9.966], [0.07, 3.291, 9.978], [-6.107, 11.969, 9.983], [-4.734, 6.559, 10.016], [-1.571, 6.566, 10.061], [-6.196, 7.711, 10.063], [-3.174, 7.574, 10.129], [-3.018, 3.252, 10.121], [2.257, 4.698, 11.059], [-1.355, 4.406, 11.084], [-4.182, 8.842, 11.957], [-7.673, 8.214, 11.966], [-3.366, 5.51, 12.174], [0.569, 2.789, 12.248], [0.18, 6.381, 12.27], [-5.643, 6.704, 12.961], [-6.273, 10.292, 12.984], [-1.951, 7.739, 13.122], [2.299, 4.919, 13.213], [-1.37, 4.181, 13.297], [-4.423, 10.693, 14.28], [-3.833, 7.248, 14.364], [-8.124, 9.762, 14.381], [-3.221, 3.749, 14.506], [0.483, 4.569, 14.518], [-5.972, 8.505, 14.445], [-5.354, 5.099, 14.544], [-6.6, 11.898, 14.56], [-1.068, 2.365, 14.578], [-1.671, 5.976, 14.575], [0.784, 2.781, 15.793], [-7.809, 8.03, 15.746], [-4.147, 8.986, 15.736], [-3.513, 5.532, 15.787], [0.171, 6.336, 15.826], [-1.368, 4.153, 16.933], [2.318, 4.992, 16.928], [-6.303, 10.228, 16.924], [-5.662, 6.786, 16.916], [-1.972, 7.671, 16.929], [0.784, 2.835, 18.086], [-7.833, 8.063, 18.053], [-4.133, 8.955, 18.046], [-3.515, 5.472, 18.08], [0.172, 6.326, 18.107], [-1.057, 2.409, 19.323], [-6.599, 11.997, 19.306], [-5.983, 8.515, 19.29], [-2.29, 9.379, 19.299], [-1.675, 5.888, 19.325], [0.481, 4.579, 19.454], [-8.14, 9.802, 19.438], [-4.446, 10.686, 19.425], [-3.828, 7.215, 19.428], [-3.212, 3.724, 19.445], [-1.368, 4.143, 20.697], [2.331, 5.028, 20.692], [-6.291, 10.256, 20.66], [-5.677, 6.77, 20.646], [-1.986, 7.634, 20.67], [-3.53, 5.435, 21.821], [0.162, 6.315, 21.818], [0.8, 2.866, 21.83], [-7.829, 8.093, 21.819], [-4.143, 8.936, 21.811], [-1.36, 4.12, 23.002], [2.325, 5.078, 22.996], [-6.295, 10.291, 22.951], [-5.683, 6.749, 22.93], [-1.98, 7.585, 22.963]]}, "structure_relaxed_in_r2scan": {"lattice_angstrom": [[3.079, 4.354, 0.0], [-9.236, 8.707, 0.0], [4.771, -1.888, 38.79]], "species": ["Ni", "Ni", "Ni", "Ni", "Ni", "Ni", "Ni", "Ni", "Ni", "Ni", "Si", "Si", "Si", "Si", "Si", "Hf", "Hf", "Hf", "Hf", "Hf", "Ni", "Ni", "C", "C", "Si", "Si", "C", "C", "Si", "C", "Si", "Si", "Si", "Si", "C", "C", "Si", "C", "Si", "Si", "C", "C", "C", "C", "Si", "C", "Si", "C", "Si", "C", "Si", "Si", "Si", "C", "Si", "C", "Si", "C", "Si", "C", "Si", "C", "Si", "C", "Si", "C", "Si", "C", "Si", "C", "Si", "C", "Si", "C", "Si", "C", "Si", "C", "Si", "C", "Si", "C", "Si", "C", "Si", "C", "Si", "C", "Si", "C", "Si", "C", "Si", "C", "Si", "C", "Si", "C", "Si", "C", "Si", "C", "Si", "C", "Si", "C", "Si", "C", "Si", "C", "Si", "C", "Si", "C", "Si", "C", "Si", "C", "Si", "C", "Si", "C", "Si", "C", "Si", "C", "Si", "C", "Si", "C", "Si", "C", "Si", "Si", "Si", "C", "Si", "C", "Si", "C", "C", "C", "C", "C", "C", "Si", "Si", "C", "Si", "C", "Si", "Si", "Si", "Si", "Si", "C", "C", "Si", "Si", "C", "C", "C", "Ni", "Ni", "Hf", "Hf", "Hf", "Hf", "Hf", "Si", "Si", "Si", "Si", "Si", "Ni", "Ni", "Ni", "Ni", "Ni", "Ni", "Ni", "Ni", "Ni", "Ni", "Si", "Si", "Si", "Si", "Si", "Hf", "Hf", "Hf", "Hf", "Hf", "Si", "Si", "Si", "Si", "Si", "Ni", "Ni", "Ni", "Ni", "Ni", "Ni", "Ni", "Ni", "Ni", "Ni", "Si", "Si", "Si", "Si", "Si", "Hf", "Hf", "Hf", "Hf", "Hf", "Si", "Si", "Si", "Si", "Si"], "cartesian_positions_angstrom": [[-8.606, 9.031, -14.607], [0.021, 3.912, -14.634], [-0.588, 7.427, -14.578], [-4.905, 9.853, -14.541], [-4.267, 6.492, -14.54], [-1.526, 1.709, -14.53], [-7.063, 11.236, -14.516], [-2.124, 5.218, -14.447], [-6.426, 7.73, -14.392], [-2.73, 8.676, -14.316], [0.301, 2.133, -13.329], [-5.244, 11.61, -13.234], [-0.247, 5.678, -13.218], [-3.934, 4.752, -13.072], [-4.558, 8.2, -13.028], [1.818, 4.323, -12.251], [-6.983, 9.446, -12.214], [-1.731, 3.507, -12.163], [-2.33, 6.827, -11.981], [-5.961, 6.166, -11.928], [-5.283, 11.304, -11.08], [0.249, 2.27, -11.145], [-1.613, 5.387, -10.189], [1.651, 5.455, -10.137], [-3.222, 4.368, -10.05], [0.021, 4.39, -10.066], [-4.666, 5.551, -10.025], [-4.568, 9.807, -10.0], [-3.041, 8.685, -9.987], [-7.622, 9.844, -9.961], [-6.082, 8.696, -9.908], [-9.103, 8.747, -9.902], [-1.557, 6.465, -8.561], [-1.518, 2.189, -8.548], [-3.104, 3.221, -8.525], [0.024, 3.296, -8.477], [-4.617, 6.535, -8.469], [-3.066, 7.592, -8.452], [-4.58, 10.878, -8.444], [1.577, 2.214, -8.455], [-6.142, 7.62, -8.402], [-6.116, 11.969, -8.411], [-1.546, 5.421, -6.971], [1.55, 5.463, -6.966], [-3.083, 4.322, -6.957], [-4.606, 5.432, -6.932], [0.008, 4.367, -6.935], [-4.597, 9.789, -6.912], [-3.059, 8.697, -6.92], [-7.681, 9.821, -6.913], [-6.147, 8.725, -6.894], [0.017, 0.03, -6.904], [-4.608, 10.888, -5.38], [-6.149, 7.618, -5.377], [-1.539, 6.518, -5.409], [-3.079, 3.257, -5.398], [-4.608, 6.523, -5.391], [-3.071, 7.611, -5.385], [-7.692, 10.899, -5.379], [-6.149, 11.981, -5.382], [-1.534, 2.182, -5.402], [0.005, 3.276, -5.39], [-6.157, 8.708, -3.848], [-4.618, 9.796, -3.848], [-3.079, 4.354, -3.848], [-1.539, 5.442, -3.848], [-3.079, 8.708, -3.848], [-4.618, 5.442, -3.848], [-9.236, 8.708, -3.848], [-7.696, 9.796, -3.848], [0.0, 4.354, -3.848], [1.539, 5.442, -3.848], [-4.618, 10.884, -2.309], [-6.157, 7.619, -2.309], [-1.539, 6.531, -2.309], [-3.079, 3.265, -2.309], [-4.618, 6.531, -2.309], [-3.079, 7.619, -2.309], [-7.696, 10.884, -2.309], [-6.157, 11.973, -2.309], [-1.539, 2.177, -2.309], [0.0, 3.265, -2.309], [-6.157, 8.708, -0.77], [-4.618, 9.796, -0.77], [-3.079, 4.354, -0.77], [-1.539, 5.442, -0.77], [-3.079, 8.708, -0.77], [-4.618, 5.442, -0.77], [-9.236, 8.708, -0.77], [-7.696, 9.796, -0.77], [0.0, 4.354, -0.77], [1.539, 5.442, -0.77], [-4.618, 10.884, 0.77], [-6.157, 7.619, 0.77], [-1.539, 6.531, 0.77], [-3.079, 3.265, 0.77], [-4.618, 6.531, 0.77], [-3.079, 7.619, 0.77], [-7.696, 10.884, 0.77], [-6.157, 11.973, 0.77], [-1.539, 2.177, 0.77], [0.0, 3.265, 0.77], [-6.157, 8.708, 2.309], [-4.618, 9.796, 2.309], [-3.079, 4.354, 2.309], [-1.539, 5.442, 2.309], [-3.079, 8.708, 2.309], [-4.618, 5.442, 2.309], [-9.236, 8.708, 2.309], [-7.696, 9.796, 2.309], [0.0, 4.354, 2.309], [1.539, 5.442, 2.309], [-4.618, 10.884, 3.848], [-6.157, 7.619, 3.848], [-1.539, 6.531, 3.848], [-3.079, 3.265, 3.848], [-4.618, 6.531, 3.848], [-3.079, 7.619, 3.848], [-7.696, 10.884, 3.848], [-6.157, 11.973, 3.848], [-1.539, 2.177, 3.848], [0.0, 3.265, 3.848], [-6.155, 8.702, 5.391], [-4.617, 9.788, 5.383], [-3.08, 4.356, 5.401], [-1.541, 5.449, 5.388], [-3.084, 8.695, 5.402], [-4.624, 5.433, 5.396], [-9.234, 8.711, 5.38], [-7.696, 9.794, 5.379], [-0.002, 4.364, 5.38], [1.54, 5.449, 5.384], [-1.534, 2.203, 6.909], [1.538, 2.191, 6.899], [-4.612, 10.878, 6.914], [-6.151, 11.966, 6.911], [-1.546, 6.535, 6.932], [0.003, 3.286, 6.918], [-4.633, 6.501, 6.95], [-6.157, 7.61, 6.934], [-3.096, 7.596, 6.955], [-3.083, 3.276, 6.963], [1.561, 5.437, 8.426], [-7.696, 9.792, 8.412], [-4.622, 9.769, 8.436], [-9.212, 8.697, 8.447], [0.014, 4.387, 8.46], [-1.543, 5.46, 8.474], [-6.17, 8.709, 8.477], [-4.662, 5.394, 8.511], [-3.114, 8.645, 8.534], [-3.086, 4.353, 8.543], [-1.449, 2.224, 9.922], [-7.636, 10.867, 9.921], [-4.581, 10.834, 9.982], [0.053, 3.31, 9.97], [-6.116, 11.967, 9.993], [-4.753, 6.547, 10.028], [-1.577, 6.548, 10.065], [-6.204, 7.719, 10.045], [-3.178, 7.58, 10.132], [-3.029, 3.273, 10.14], [2.265, 4.711, 11.044], [-1.346, 4.409, 11.142], [-4.12, 8.85, 11.943], [-7.644, 8.245, 11.926], [-3.395, 5.465, 12.15], [0.57, 2.792, 12.221], [0.177, 6.404, 12.242], [-5.633, 6.713, 13.0], [-6.247, 10.269, 13.012], [-1.957, 7.717, 13.163], [2.301, 4.935, 13.216], [-1.364, 4.188, 13.33], [-4.417, 10.7, 14.297], [-3.831, 7.235, 14.387], [-8.109, 9.767, 14.358], [-3.217, 3.748, 14.503], [0.492, 4.577, 14.511], [-5.957, 8.5, 14.461], [-5.359, 5.087, 14.56], [-6.591, 11.897, 14.535], [-1.056, 2.361, 14.589], [-1.671, 5.972, 14.604], [0.801, 2.793, 15.779], [-7.808, 8.041, 15.738], [-4.142, 8.983, 15.742], [-3.521, 5.52, 15.798], [0.179, 6.339, 15.826], [-1.361, 4.157, 16.934], [2.334, 5.004, 16.931], [-6.299, 10.23, 16.925], [-5.664, 6.783, 16.945], [-1.976, 7.665, 16.94], [0.788, 2.842, 18.087], [-7.831, 8.074, 18.058], [-4.132, 8.955, 18.061], [-3.51, 5.474, 18.101], [0.177, 6.323, 18.12], [-1.053, 2.414, 19.308], [-6.598, 11.999, 19.287], [-5.982, 8.52, 19.282], [-2.289, 9.379, 19.297], [-1.67, 5.89, 19.324], [0.483, 4.578, 19.478], [-8.136, 9.812, 19.459], [-4.44, 10.694, 19.444], [-3.827, 7.219, 19.456], [-3.214, 3.721, 19.462], [-1.37, 4.143, 20.699], [2.335, 5.03, 20.688], [-6.282, 10.263, 20.658], [-5.675, 6.775, 20.648], [-1.985, 7.635, 20.679], [-3.525, 5.433, 21.826], [0.165, 6.312, 21.818], [0.798, 2.864, 21.821], [-7.828, 8.1, 21.828], [-4.135, 8.94, 21.83], [-1.362, 4.113, 23.02], [2.331, 5.084, 23.005], [-6.294, 10.298, 22.961], [-5.672, 6.762, 22.946], [-1.975, 7.575, 22.988]]}}, {"contact_face": "(101)", "contact_strains_percent": [-2.6, -4.5], "area_angstrom2": 53.6, "formula": "C64Hf9Ni19Si88", "electron_barrier_eV": 0.53, "hole_barrier_eV": 1.69, "interface_energy_J_per_m2": 2.68, "k_mesh": [6, 4, 1], "largest_force_eV_per_angstrom": 0.106, "relaxation_settled": true, "thickest_mixed_layer_angstrom": 0.0, "contact_atoms": 52, "contact_atoms_over_3.6_angstrom_from_the_semiconductors": 34, "structure_from_the_learned_potential": {"lattice_angstrom": [[3.079, 4.354, 0.0], [-9.236, 4.354, 0.0], [1.136, -0.114, 38.05]], "species": ["Ni", "Ni", "Ni", "Hf", "Hf", "Hf", "Ni", "Ni", "Ni", "Si", "Si", "Si", "Si", "Si", "Si", "Ni", "C", "Si", "Si", "C", "Si", "C", "C", "Si", "Si", "C", "C", "Si", "Si", "C", "Si", "C", "Si", "Si", "C", "C", "Si", "C", "C", "Si", "C", "C", "Si", "C", "C", "Si", "Si", "Si", "Si", "C", "Si", "C", "Si", "C", "Si", "C", "Si", "C", "Si", "C", "Si", "C", "Si", "C", "Si", "C", "Si", "C", "Si", "C", "Si", "C", "Si", "C", "Si", "C", "Si", "C", "Si", "C", "Si", "C", "Si", "C", "Si", "C", "Si", "C", "Si", "C", "Si", "C", "Si", "C", "Si", "C", "Si", "C", "Si", "C", "Si", "C", "Si", "C", "Si", "C", "Si", "C", "Si", "C", "Si", "C", "Si", "C", "Si", "Si", "C", "C", "Si", "C", "Si", "C", "C", "C", "Si", "Si", "Si", "C", "C", "Si", "Si", "C", "Si", "C", "C", "Si", "Si", "Si", "C", "C", "C", "Si", "C", "Si", "Si", "Si", "Si", "Si", "Si", "Si", "Ni", "Ni", "Ni", "Hf", "Hf", "Hf", "Ni", "Ni", "Ni", "Si", "Si", "Si", "Si", "Si", "Si", "Ni", "Ni", "Ni", "Hf", "Hf", "Hf", "Ni", "Ni", "Ni", "Si", "Si", "Si", "Si", "Si", "Si"], "cartesian_positions_angstrom": [[-6.776, 4.444, -16.363], [0.412, 2.981, -16.354], [-1.673, 5.867, -16.332], [-4.073, 4.146, -15.681], [-6.063, 7.076, -15.576], [-1.982, 1.321, -15.467], [-3.345, 6.987, -14.815], [-1.203, 3.975, -14.722], [-8.064, 5.196, -14.242], [0.732, 3.006, -14.143], [-1.377, 6.126, -14.005], [-4.472, 5.614, -13.512], [-2.865, 3.778, -13.311], [-6.285, 4.159, -13.258], [2.589, 4.307, -13.084], [0.317, 4.8, -12.903], [-0.011, 3.211, -11.579], [-4.576, 2.211, -11.574], [1.494, 2.134, -11.572], [-6.223, 7.594, -11.543], [-1.541, 2.091, -11.535], [-6.135, 3.324, -11.54], [-3.025, 3.265, -11.517], [-4.607, 6.611, -11.476], [-0.006, 4.324, -10.053], [-1.528, 5.454, -10.041], [-7.712, 5.399, -10.04], [-3.059, 4.387, -10.022], [-6.138, 4.376, -10.005], [-4.608, 5.469, -9.995], [3.05, 4.326, -9.992], [-1.544, 1.057, -9.97], [-4.607, 2.188, -8.482], [1.525, 2.169, -8.482], [-3.074, 3.282, -8.484], [-0.008, 3.259, -8.479], [-1.544, 2.176, -8.461], [-6.147, 3.278, -8.472], [-6.163, 7.601, -8.461], [-4.608, 6.542, -8.447], [-1.535, 5.448, -6.942], [-7.701, 5.437, -6.938], [-0.0, 4.351, -6.937], [-4.613, 5.446, -6.922], [-1.543, 1.088, -6.923], [-3.074, 4.359, -6.933], [-0.007, -0.003, -6.925], [-6.153, 4.359, -6.926], [-4.616, 6.533, -5.382], [-6.156, 3.268, -5.39], [-1.537, 6.532, -5.392], [-3.077, 3.268, -5.393], [-7.699, 6.53, -5.391], [-6.158, 7.617, -5.388], [-1.54, 2.177, -5.386], [-0.001, 3.266, -5.392], [-6.157, 4.354, -3.848], [-4.618, 5.442, -3.848], [-3.079, 4.354, -3.848], [-1.539, 5.442, -3.848], [-9.236, 4.354, -3.848], [-7.696, 5.442, -3.848], [0.0, 4.354, -3.848], [-1.539, 1.088, -3.848], [-4.618, 6.531, -2.309], [-6.157, 3.265, -2.309], [-4.618, 2.177, -2.309], [-3.079, 3.265, -2.309], [-7.696, 6.531, -2.309], [-6.157, 7.619, -2.309], [-1.539, 2.177, -2.309], [0.0, 3.265, -2.309], [-6.157, 4.354, -0.77], [-4.618, 5.442, -0.77], [-3.079, 4.354, -0.77], [-1.539, 5.442, -0.77], [-6.157, 8.708, -0.77], [-7.696, 5.442, -0.77], [0.0, 4.354, -0.77], [-1.539, 1.088, -0.77], [-4.618, 6.531, 0.77], [-6.157, 3.265, 0.77], [-4.618, 2.177, 0.77], [-3.079, 3.265, 0.77], [-7.696, 6.531, 0.77], [-6.157, 7.619, 0.77], [-1.539, 2.177, 0.77], [0.0, 3.265, 0.77], [-6.157, 4.354, 2.309], [-4.618, 5.442, 2.309], [-3.079, 4.354, 2.309], [-1.539, 5.442, 2.309], [-9.236, 4.354, 2.309], [-7.696, 5.442, 2.309], [0.0, 4.354, 2.309], [-1.539, 1.088, 2.309], [-4.618, 6.531, 3.848], [-6.157, 3.265, 3.848], [-4.618, 2.177, 3.848], [-3.079, 3.265, 3.848], [-7.696, 6.531, 3.848], [-6.157, 7.619, 3.848], [-1.539, 2.177, 3.848], [0.0, 3.265, 3.848], [-6.158, 4.355, 5.379], [-4.619, 5.441, 5.385], [-3.078, 4.352, 5.39], [-1.538, 5.439, 5.384], [-9.236, 4.354, 5.397], [-7.696, 5.444, 5.392], [0.001, 4.352, 5.388], [-1.539, 1.09, 5.402], [-4.618, 6.531, 6.92], [-6.159, 3.262, 6.907], [-4.618, 2.174, 6.917], [1.538, 2.178, 6.935], [0.001, 3.262, 6.929], [-3.078, 3.26, 6.936], [-1.539, 2.174, 6.953], [-6.159, 7.623, 6.95], [-6.164, 4.357, 8.435], [-4.62, 5.432, 8.45], [-1.53, 5.431, 8.45], [-7.702, 5.446, 8.479], [0.004, 4.346, 8.464], [-3.073, 4.35, 8.473], [-0.006, 0.005, 8.503], [-1.544, 1.094, 8.522], [-6.16, 3.231, 9.924], [-4.635, 6.525, 9.978], [-4.619, 2.185, 9.961], [-0.003, 3.262, 10.012], [-7.687, 6.518, 10.036], [-6.163, 7.601, 10.054], [-3.076, 3.269, 10.045], [-1.527, 2.18, 10.103], [-6.079, 4.246, 11.475], [-0.026, 4.44, 11.468], [-4.674, 5.474, 11.499], [-7.64, 5.333, 11.499], [-1.591, 5.521, 11.522], [-3.116, 4.419, 11.555], [-1.499, 1.027, 11.618], [-6.105, 8.661, 11.636], [-2.142, 6.72, 12.956], [-5.073, 6.296, 13.223], [-7.502, 5.776, 13.315], [0.037, 3.408, 13.461], [-1.452, 0.963, 13.615], [-3.343, 3.665, 13.783], [-5.724, 8.357, 14.088], [-3.429, 5.816, 14.557], [-1.572, 2.827, 14.731], [-5.864, 4.187, 15.27], [-0.733, 5.58, 15.434], [1.278, 2.722, 15.626], [-1.033, 0.971, 16.169], [-5.191, 6.748, 16.047], [-3.137, 3.943, 16.192], [-1.12, 3.156, 16.85], [-3.178, 6.108, 16.749], [-8.291, 4.514, 16.542], [0.611, 4.383, 17.628], [-4.549, 2.939, 17.578], [-6.615, 5.77, 17.547], [-2.568, 2.152, 18.126], [-4.608, 5.075, 18.071], [-6.592, 7.948, 18.07], [-1.825, 4.848, 18.958], [-6.961, 3.416, 18.955], [0.26, 1.905, 18.937], [0.985, 4.616, 19.816], [-4.161, 3.188, 19.789], [-6.286, 6.074, 19.82], [-2.166, 2.384, 20.316], [-4.264, 5.333, 20.273], [-6.238, 8.234, 20.329], [-0.465, 3.603, 21.144], [-2.537, 6.527, 21.074], [-7.644, 5.071, 21.342]]}, "structure_relaxed_in_r2scan": {"lattice_angstrom": [[3.079, 4.354, 0.0], [-9.236, 4.354, 0.0], [1.123, -0.2, 38.092]], "species": ["Ni", "Ni", "Ni", "Hf", "Hf", "Hf", "Ni", "Ni", "Ni", "Si", "Si", "Si", "Si", "Si", "Si", "Ni", "C", "Si", "Si", "C", "Si", "C", "C", "Si", "Si", "C", "C", "Si", "Si", "C", "Si", "C", "Si", "Si", "C", "C", "Si", "C", "C", "Si", "C", "C", "Si", "C", "C", "Si", "Si", "Si", "Si", "C", "Si", "C", "Si", "C", "Si", "C", "Si", "C", "Si", "C", "Si", "C", "Si", "C", "Si", "C", "Si", "C", "Si", "C", "Si", "C", "Si", "C", "Si", "C", "Si", "C", "Si", "C", "Si", "C", "Si", "C", "Si", "C", "Si", "C", "Si", "C", "Si", "C", "Si", "C", "Si", "C", "Si", "C", "Si", "C", "Si", "C", "Si", "C", "Si", "C", "Si", "C", "Si", "C", "Si", "C", "Si", "C", "Si", "Si", "C", "C", "Si", "C", "Si", "C", "C", "C", "Si", "Si", "Si", "C", "C", "Si", "Si", "C", "Si", "C", "C", "Si", "Si", "Si", "C", "C", "C", "Si", "C", "Si", "Si", "Si", "Si", "Si", "Si", "Si", "Ni", "Ni", "Ni", "Hf", "Hf", "Hf", "Ni", "Ni", "Ni", "Si", "Si", "Si", "Si", "Si", "Si", "Ni", "Ni", "Ni", "Hf", "Hf", "Hf", "Ni", "Ni", "Ni", "Si", "Si", "Si", "Si", "Si", "Si"], "cartesian_positions_angstrom": [[-6.781, 4.469, -16.437], [0.389, 3.077, -16.432], [-1.681, 5.92, -16.308], [-4.117, 4.192, -15.693], [-6.067, 7.089, -15.654], [-2.018, 1.381, -15.474], [-3.424, 7.049, -14.81], [-1.219, 3.955, -14.745], [-8.062, 5.12, -14.312], [0.752, 2.972, -14.235], [-1.429, 6.104, -14.007], [-4.441, 5.62, -13.501], [-2.885, 3.716, -13.34], [-6.291, 4.2, -13.238], [2.574, 4.299, -13.12], [0.31, 4.732, -12.907], [-0.017, 3.193, -11.551], [-4.589, 2.206, -11.584], [1.501, 2.176, -11.503], [-6.215, 7.61, -11.561], [-1.547, 2.065, -11.546], [-6.134, 3.334, -11.529], [-3.028, 3.245, -11.537], [-4.601, 6.621, -11.477], [-0.007, 4.321, -10.042], [-1.528, 5.45, -10.04], [-7.705, 5.401, -10.016], [-3.053, 4.376, -10.039], [-6.131, 4.379, -9.998], [-4.601, 5.468, -9.996], [3.052, 4.332, -9.991], [-1.544, 1.052, -9.964], [-4.606, 2.184, -8.486], [1.526, 2.172, -8.468], [-3.072, 3.276, -8.491], [-0.008, 3.258, -8.466], [-1.543, 2.171, -8.461], [-6.142, 3.275, -8.468], [-6.159, 7.599, -8.462], [-4.602, 6.539, -8.452], [-1.534, 5.446, -6.94], [-7.699, 5.434, -6.932], [-0.002, 4.35, -6.93], [-4.61, 5.444, -6.923], [-1.543, 1.084, -6.92], [-3.072, 4.355, -6.938], [-0.006, -0.006, -6.925], [-6.149, 4.355, -6.926], [-4.614, 6.531, -5.385], [-6.154, 3.266, -5.388], [-1.536, 6.53, -5.393], [-3.076, 3.267, -5.394], [-7.699, 6.529, -5.389], [-6.158, 7.616, -5.387], [-1.54, 2.175, -5.386], [-0.001, 3.264, -5.388], [-6.157, 4.354, -3.848], [-4.618, 5.442, -3.848], [-3.079, 4.354, -3.848], [-1.539, 5.442, -3.848], [-9.236, 4.354, -3.848], [-7.696, 5.442, -3.848], [0.0, 4.354, -3.848], [-1.539, 1.088, -3.848], [-4.618, 6.531, -2.309], [-6.157, 3.265, -2.309], [-4.618, 2.177, -2.309], [-3.079, 3.265, -2.309], [-7.696, 6.531, -2.309], [-6.157, 7.619, -2.309], [-1.539, 2.177, -2.309], [0.0, 3.265, -2.309], [-6.157, 4.354, -0.77], [-4.618, 5.442, -0.77], [-3.079, 4.354, -0.77], [-1.539, 5.442, -0.77], [-6.157, 8.708, -0.77], [-7.696, 5.442, -0.77], [0.0, 4.354, -0.77], [-1.539, 1.088, -0.77], [-4.618, 6.531, 0.77], [-6.157, 3.265, 0.77], [-4.618, 2.177, 0.77], [-3.079, 3.265, 0.77], [-7.696, 6.531, 0.77], [-6.157, 7.619, 0.77], [-1.539, 2.177, 0.77], [0.0, 3.265, 0.77], [-6.157, 4.354, 2.309], [-4.618, 5.442, 2.309], [-3.079, 4.354, 2.309], [-1.539, 5.442, 2.309], [-9.236, 4.354, 2.309], [-7.696, 5.442, 2.309], [0.0, 4.354, 2.309], [-1.539, 1.088, 2.309], [-4.618, 6.531, 3.848], [-6.157, 3.265, 3.848], [-4.618, 2.177, 3.848], [-3.079, 3.265, 3.848], [-7.696, 6.531, 3.848], [-6.157, 7.619, 3.848], [-1.539, 2.177, 3.848], [0.0, 3.265, 3.848], [-6.156, 4.357, 5.382], [-4.618, 5.445, 5.385], [-3.077, 4.356, 5.388], [-1.537, 5.443, 5.383], [-9.234, 4.357, 5.397], [-7.694, 5.446, 5.392], [0.002, 4.355, 5.387], [-1.538, 1.092, 5.397], [-4.616, 6.536, 6.924], [-6.156, 3.269, 6.913], [-4.615, 2.18, 6.917], [1.542, 2.182, 6.936], [0.005, 3.267, 6.924], [-3.076, 3.268, 6.93], [-1.536, 2.181, 6.944], [-6.155, 7.628, 6.949], [-6.158, 4.365, 8.444], [-4.616, 5.443, 8.455], [-1.527, 5.438, 8.447], [-7.695, 5.455, 8.482], [0.01, 4.355, 8.457], [-3.073, 4.36, 8.468], [-0.002, 0.017, 8.502], [-1.54, 1.104, 8.503], [-6.154, 3.246, 9.94], [-4.629, 6.541, 9.987], [-4.619, 2.191, 9.96], [0.002, 3.271, 9.998], [-7.676, 6.535, 10.037], [-6.151, 7.622, 10.049], [-3.083, 3.278, 10.026], [-1.53, 2.198, 10.07], [-6.071, 4.271, 11.498], [-0.011, 4.435, 11.461], [-4.663, 5.492, 11.511], [-7.63, 5.364, 11.514], [-1.583, 5.509, 11.514], [-3.119, 4.413, 11.546], [-1.504, 1.064, 11.576], [-6.114, 8.696, 11.622], [-2.069, 6.666, 12.975], [-5.022, 6.26, 13.265], [-7.537, 5.729, 13.35], [0.094, 3.439, 13.472], [-1.501, 1.049, 13.541], [-3.296, 3.613, 13.776], [-5.875, 8.276, 13.984], [-3.364, 5.736, 14.554], [-1.511, 2.848, 14.744], [-5.92, 4.154, 15.167], [-0.716, 5.578, 15.406], [1.249, 2.662, 15.666], [-1.046, 0.901, 16.122], [-5.215, 6.688, 15.943], [-3.149, 3.892, 16.192], [-1.133, 3.104, 16.866], [-3.194, 6.079, 16.726], [-8.306, 4.449, 16.555], [0.611, 4.368, 17.622], [-4.568, 2.921, 17.571], [-6.619, 5.735, 17.531], [-2.583, 2.142, 18.161], [-4.61, 5.07, 18.059], [-6.588, 7.918, 18.079], [-1.842, 4.809, 18.942], [-6.959, 3.378, 18.991], [0.235, 1.876, 18.963], [0.94, 4.582, 19.804], [-4.209, 3.132, 19.785], [-6.326, 6.034, 19.804], [-2.21, 2.345, 20.351], [-4.286, 5.282, 20.258], [-6.259, 8.21, 20.327], [-0.507, 3.593, 21.155], [-2.544, 6.458, 21.102], [-7.654, 5.056, 21.373]]}}], "notes_on_the_results": {"notes": ["the search could add or remove atoms at the chemical potentials given, as if from a reservoir, and the interface energy includes what that gained; had the two crystals been their only source, with pure elements left over, the same cells would give 3.13 J/m², or less if those elements reacted in turn"]}, "run_times": ["structure search with the learned potential PET-MAD, 3 runs (152 to 224 atoms): 860 to 978 s each on 16 vCPUs (AMD EPYC).", "r²SCAN relaxation in our DFT code, 3 runs (152 to 224 atoms): 117 to 425 s each on 16 vCPUs (AMD EPYC).", "r²SCAN single point in our DFT code (152 atoms): 620 s on 16 vCPUs (Intel Xeon).", "r²SCAN single point in our DFT code, 2 runs (180 to 224 atoms): 283 to 352 s each on 16 vCPUs (AMD EPYC, Intel Xeon)."]}